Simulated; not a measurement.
{"formula": "Ga2Se5", "space_group": "C2/m", "property": "surface energy and band edges", "of": {"face": "(2 0 -1)", "termination": "Se, with Se at 0.26 Å and Ga at 0.81 Å beneath it as cut"}, "method": {"name": "r²SCAN+rVV10 on a slab, with HSE06 for the band edges that are marked so", "program": "dft", "known_error": "In our tests on ten faces, ionisation energies were on average 0.4 eV off in HSE06 and 0.8 in r²SCAN, and up to 1.1 and 1.7 too low (MgO), and seven faces' affinities 0.3 and 0.4 eV off on average, and up to 0.9 and 1.2; the surface energy is untested."}, "notes": ["Layers, chains or molecules can stay where the learned potential left them, with forces under the limit, so the outer atoms' moves are unsure.", "The cut breaks no bond between nearest neighbours.", "The slab is bare and stoichiometric. A learned potential (PET-OMat) chose its cut and starting positions, from which r²SCAN+rVV10 relaxed it, with its middle held. A reconstruction may have been missed.", "The remaining notes are on the crystal's structure and ground state.", "The gap in r²SCAN+rVV10 is typically 20 to 30% too narrow, by our tests."], "structure": {"cell": {"a": 12.459, "b": 3.781, "c": 9.109, "beta": 125.78}, "sites": [["Ga", "4i", 0.3789, 0, 0.6026], ["Se", "2a", 0, 0, 0], ["Se", "4i", 0.1797, 0, 0.6031], ["Se", "4i", 0.4145, 0, 0.115]], "relaxed_in": "r²SCAN+rVV10", "starting_structure": "a calculated one from the Open Quantum Materials Database", "slab": {"atoms": 28, "thickness_A": 24.7, "surface_cell": {"a": 3.78, "b": 7.68, "gamma": 75.8}}}, "values": {"surface_energy_J_per_m2": 0.15, "cleavage_energy_meV_per_A2": 19.1, "ionisation_energy_eV": 5.5, "electron_affinity_eV": 4.1, "ionisation_energy_hse06_eV": 5.76, "electron_affinity_hse06_eV": 3.91, "gap_at_face_eV": 1.4, "tensile_surface_stress_averaged_over_directions_N_per_m": 0.0, "outer_atoms_move_out_from_slab_middle_A": {"Se": -0.02}}, "ground_state": {"method": "r²SCAN+rVV10", "program": "dft", "energy_above_hull_meV_per_atom": 33, "magnetic_order": "none"}, "notes_on_the_results": {"notes": ["The remaining notes are on the crystal's structure and ground state.", "An estimate puts this formula's other structure higher. It rests on a stored DFT result in the DFT code's r²SCAN+D4, shifted by a fit to the scale of the DFT code's r²SCAN+rVV10. Only the shift depends on a structure that a learned potential relaxed."]}, "run_times": {"this_property": ["The learned potential PET-OMat, first guess at the structure, which DFT may not use (7 atoms): 8 s on 4 vCPUs (AMD EPYC).", "The learned potential PET-OMat, screening and relaxations of candidate slabs, 3 runs (at most 128 atoms): from 67 s (1 face) to 4.5 min (14 faces) on 16 vCPUs (AMD EPYC), summing to 6.8 min.", "r²SCAN+rVV10 relaxation in a fixed cell, 6 runs (cell with vacuum): from 18 s (21 atoms, 15 k-points, 4 steps) to 85 s (84 atoms, 6 k-points, 5 steps) on 16 vCPUs (AMD EPYC), summing to 4.5 min.", "r²SCAN+rVV10 single point, 5 runs: from 10 s (7 atoms, 72 k-points) to 39 s (21 atoms, 18 k-points, cell with vacuum) on 4 vCPUs (AMD EPYC), summing to 2.1 min.", "r²SCAN+rVV10 single point, 7 runs: from 7 s (14 atoms, 48 k-points) to 58 s (84 atoms, 6 k-points, cell with vacuum) on 16 vCPUs (AMD EPYC), summing to 3.3 min.", "r²SCAN+rVV10 single point with band energies, 3 runs (cell with vacuum): from 31 s (28 atoms, 18 k-points, bands at 32 k-points) to 2.4 min (84 atoms, 6 k-points, bands at 14 k-points) on 16 vCPUs (AMD EPYC), summing to 3.8 min.", "r²SCAN+rVV10 single point with band energies, 2 runs (7 atoms, bands at 1 k-point): 7 s (54 k-points) and 10 s (108 k-points) on 4 vCPUs (AMD EPYC).", "HSE06 single point with band energies (7 atoms, 108 k-points, bands at 9 k-points): 30 s on 16 vCPUs (Intel Xeon).", "HSE06 single point, 3 runs (cell with vacuum): from 46 s (21 atoms, 8 k-points) to 3.0 min (56 atoms, 4 k-points) on 16 vCPUs (AMD EPYC), summing to 4.7 min.", "Together these used 6.5 vCPU-hours.", "These runs were for 3 cuts of its faces together."]}}